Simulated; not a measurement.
{"formula": "TaVIr2", "space_group": "P4/mmm", "property": "Bader charges", "method": {"name": "r²SCAN, with Bader's analysis of the density", "program": "our DFT code", "known_error": "In our tests on over 100 crystals, our DFT code's and VASP's mean charges of an element differed by 0.01 e in the median, and by about 0.3 e at most, in perchlorates, where our DFT code's match a calculation with all the electrons."}, "notes": ["A Bader charge is not an oxidation state: in a salt it's usually smaller, and in an alloy it also counts how the atoms share the space.", "Our own script averages the atoms' charges, and gives any maximum of the density on a bond between two like atoms of a non-metal or metalloid to those atoms.", "Electrons between the atoms, as in an electride, count as an atom's unless the density has a maximum there.", "The values leave out spin–orbit coupling.", "The remaining notes are on the crystal's structure and ground state.", "r²SCAN can give a metal moments that are too large, or that the real one lacks, and can choose the wrong order."], "caution": "The crystal's structure or ground state is in some doubt; see the notes after the results.", "structure": {"cell": {"a": 3.996, "c": 3.738}, "sites": [["Ta", "1a", 0, 0, 0], ["V", "1c", 0.5, 0.5, 0], ["Ir", "2e", 0, 0.5, 0.5]], "relaxed_in": "r²SCAN", "starting_structure": "a calculated one from the Alexandria database"}, "values": {"mean_charges_e": {"Ta": 1.46, "V": 1.15, "Ir": -1.3}, "mean_basin_volumes_Å3": {"Ta": 12.4, "V": 9.5, "Ir": 18.9}}, "ground_state": {"method": "r²SCAN", "program": "our DFT code", "energy_above_hull_meV_per_atom": 17, "magnetic_order": "antiferromagnetic"}, "notes_on_the_results": {"notes": ["The remaining notes are on the crystal's structure and ground state.", "In its magnetic order, a distortion strains the crystal by up to 0.4%, which is averaged out in the structure that is given."]}, "run_times": {"this_property": ["Our DFT code, r²SCAN single point with Bader charges (8 atoms, 800 k-points, spin-polarised): 18 s on 16 vCPUs (AMD EPYC)."]}}